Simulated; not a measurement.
{"formula": "V4Al3", "space_group": "I4/mmm", "property": "electron–phonon coupling and superconductivity", "method": {"name": "Harmonic phonons and their coupling to the electrons by linear response in r²SCAN, without spin–orbit coupling, and then the isotropic Eliashberg equations, with an assumed μ* of 0.13, the conventional value (arXiv:cond-mat/9604124), which we take at the phonons' root mean square energy", "program": "dft", "known_error": "In our tests on 39 superconductors it gave 0.3 to 5.5 times the measured transition temperature, and typically 1.3 times, on 20 its λ was typically 1.5 times the value inferred from experiment, and a few metals that hardly superconduct, or don't, got transitions of up to 12 K."}, "notes": ["The mesh of phonons stands for a supercell 15 Å wide. The electrons' smearing of 0.4 eV, with which the phonons were calculated, can hide a weak charge-density wave. For the sums over the Fermi surface, the phonons and their coupling were interpolated onto a much denser mesh.", "A transition temperature of zero means that none was found down to 0.1 K."], "caution": "Some of these results are doubtful; see the notes after them.", "structure": {"cell": {"a": 3.131, "c": 20.259}, "sites": [["V", "4e", 0, 0, 0.1346], ["V", "4e", 0, 0, 0.4208], ["Al", "2a", 0, 0, 0], ["Al", "4e", 0, 0, 0.2889]], "relaxed_in": "r²SCAN", "starting_structure": "a calculated one from the Alexandria database"}, "values": {"electron_phonon_coupling_lambda": 0.3, "lambda_by_the_element_that_moves": {"V": 0.19, "Al": 0.11}, "three_lowest_branches_share_of_lambda_percent": 20, "most_strongly_coupled_share_of_the_zone_that_gives_half_of_lambda_percent": 38, "superconducting_temperature_K": 0.0, "superconducting_temperature_at_other_mu_star_K": {"0.10": 0.14, "0.16": 0}, "superconducting_temperature_anisotropic_K": 0.0, "sommerfeld_coefficient_with_phonon_enhancement_mJ_per_K2_per_mol_of_formula_units": 11, "states_of_both_spins_at_fermi_level_per_eV_per_atom": 0.51, "plasma_energy_eV": 4.0, "root_mean_square_fermi_speed_1e6_m_per_s": 0.41, "coupling_weighted_logarithmic_mean_phonon_energy_meV": 28, "coupling_weighted_root_mean_square_phonon_energy_meV": 30, "lambda_times_mean_square_phonon_energy_meV2": 280, "phonon_energy_below_which_half_of_lambda_lies_meV": 30, "highest_phonon_energy_meV": 48}, "ground_state": {"method": "r²SCAN", "program": "dft", "energy_above_hull_meV_per_atom": 93, "magnetic_order": "none"}, "notes_on_the_results": {"notes": ["With an eighth of the points on the mesh for the Fermi surface, λ comes out within 1%. The full mesh's density of states is within 3% of the converged one. The phonons' own mesh wasn't refined. The phonons were calculated directly at none of the wavevectors that would double the primitive cell, so an instability there could be missed."]}, "run_times": {"this_property": ["r²SCAN single point, 2 runs (7 atoms): 5 s (100 k-points) and 13 s (1,024 k-points) on 4 vCPUs (Intel Xeon).", "r²SCAN relaxation (7 atoms, 400 k-points, 4 steps): 16 s on 4 vCPUs (Intel Xeon).", "r²SCAN DFPT electron–phonon coupling with its ground state, Boltzmann resistivity and Eliashberg equations (7 atoms, 200 k-points, 25-point q-mesh, 5,400-point fine k- and q-mesh): 44 min on 16 vCPUs (Intel Xeon).", "Together these used 12 vCPU-hours."]}}